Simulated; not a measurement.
{"formula": "C9H12N2O3", "space_group": "P-1", "property": "band gap", "method": {"name": "HSE06, without phonons or spin–orbit coupling, but for the values that name the coupling", "program": "dft", "known_error": "In our tests on crystals of molecules or rare-gas atoms, HSE06's gap was 2 to 4.6 eV narrower than our G₀W₀'s and 3.8 narrower than one measured band gap, though 0.3 above one edge of absorption."}, "notes": ["Coordinates of k are in the reciprocal axes of the conventional cell."], "values": {"band_gap_eV": 4.52, "gap_type": "direct", "valence_top_at": "zone-boundary point k = (0.5, 0, 0)", "conduction_bottom_at": "zone-boundary point k = (0.5, 0, 0)", "least_direct_gap_eV": 4.52, "band_gap_with_spin_orbit_eV": 4.52}, "structure": {"cell": {"a": 7.52, "b": 7.898, "c": 8.125, "alpha": 86.3, "beta": 72.68, "gamma": 72.21}, "sites": [["C", "2i", 0.0407, 0.1392, 0.217], ["C", "2i", 0.0464, 0.815, 0.2806], ["C", "2i", 0.1063, 0.9575, 0.1799], ["C", "2i", 0.1533, 0.2195, 0.0843], ["C", "2i", 0.2024, 0.2774, 0.5004], ["C", "2i", 0.2604, 0.3973, 0.6005], ["C", "2i", 0.2828, 0.0844, 0.9688], ["C", "2i", 0.3529, 0.76, 0.9269], ["C", "2i", 0.4619, 0.3222, 0.6206], ["H", "2i", 0.073, 0.797, 0.6693], ["H", "2i", 0.0888, 0.359, 0.4467], ["H", "2i", 0.1458, 0.3584, 0.0751], ["H", "2i", 0.1545, 0.4346, 0.7275], ["H", "2i", 0.2209, 0.0157, 0.5913], ["H", "2i", 0.2586, 0.5217, 0.5323], ["H", "2i", 0.256, 0.678, 0.9519], ["H", "2i", 0.3261, 0.2088, 0.3934], ["H", "2i", 0.3931, 0.0873, 0.8491], ["H", "2i", 0.3888, 0.7899, 0.7904], ["H", "2i", 0.3696, 0.6311, 0.2576], ["H", "2i", 0.4863, 0.6871, 0.9591], ["O", "2i", 0.1567, 0.6571, 0.2656], ["O", "2i", 0.4099, 0.8008, 0.468], ["O", "2i", 0.4878, 0.4081, 0.7413], ["N", "2i", 0.1327, 0.1429, 0.607], ["N", "2i", 0.2549, 0.9266, 0.0265]], "relaxed_in": "r²SCAN+rVV10", "starting_structure": "a measured one from the Crystallography Open Database"}, "ground_state": {"method": "r²SCAN+rVV10", "program": "dft", "energy_above_hull_meV_per_atom": 158, "band_gap_eV": 3.73, "magnetic_order": "none"}, "notes_on_the_results": {"notes": ["The valence bands are as high at the zone-boundary point k = (0.5, 0.5, 0), to within 0.01 eV.", "Spin–orbit coupling doesn't change the gap in r²SCAN on this structure, and so is taken not to change HSE06's.", "The remaining notes are on the crystal's structure and ground state.", "Its volume ends 9% smaller than in the measured structure from which it began. The calculation leaves out thermal and zero-point expansion."]}, "run_times": {"this_property": ["HSE06 single point with band energies (52 atoms, 12 k-points, bands at 7 k-points): 22 s on 16 vCPUs (AMD EPYC).", "r²SCAN single point, 2 runs (52 atoms): 6 s (3×3×3 k-mesh) and 20 s (96 k-points) on 16 vCPUs.", "r²SCAN single point with band energies, 2 runs (52 atoms, 3×3×3 k-mesh): 15 s (bands at 68 k-points) and 18 s (bands at 120 k-points) on 16 vCPUs (AMD EPYC).", "r²SCAN+SOC single point with band energies (52 atoms, 3×3×3 k-mesh, with a search for the band edges over many further k-points): 17 s on 16 vCPUs (AMD EPYC).", "Together these used 26 vCPU-minutes.", "Of these, the runs added for a study of the band edges with spin–orbit coupling (methods run: r²SCAN, r²SCAN+SOC) used 20 vCPU-minutes.", "A calculation may also rest on runs that weren't added for it."]}}